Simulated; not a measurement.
{"formula": "CaCu3Mn4O12", "space_group": "Im-3", "property": "lattice thermal conductivity", "of": {"temperature_K": 300}, "method": {"name": "the phonons' Boltzmann equation with three-phonon, four-phonon and isotope scattering but none by electrons or spins, and wave-like tunnelling between branches, on forces from r²SCAN+U", "program": "The DFT code, phono3py 4.13 and FourPhonon 1.3, with our own scripts for the force constants and the isotopes' scattering", "known_error": "In our test of r²SCAN near 300 K on 44 crystals that are bonded in three dimensions, it lay typically 13% above single crystals' measured values and 50% above polycrystals', and one in ten was off by a factor of 2. None of those was a metal or a magnet, or held hydrogen. Our tests used an earlier version of our scripts."}, "notes": ["The crystal is taken as perfectly ordered, and any mixing of its elements on one kind of site, as in a solid solution, would usually lower the conductivity, and greatly if their masses differ widely.", "The conductivity is a mean over directions, for the perfect lattice as it is at 0 K, whether or not that survives to this temperature.", "The force constants were fitted to the forces in 50 randomly displaced supercells, without the long-range forces of Born charges, which need a gap.", "The forces are those of the ferrimagnetic state that was calculated, at 0 K. Heat that the spins carry is left out, and so is their scattering of phonons. That scattering would lower the lattice's part, above all where the spins are disordered.", "The strongest bonds set the cubic forces' share, which says little of a loosely held atom.", "The carriers' medians are weighted by the heat that each mode carries, and that of the free path needn't be the product of the other two. These medians follow whichever modes still carry the heat, so more scattering can raise them.", "Branches are counted from the lowest at each wavevector.", "The phonons' mesh has 343 wavevectors, and a listed mode's share of the heat is that of all its equivalent wavevectors together. The modes nearest Γ also stand for the longer waves that the mesh misses, so their shares, and those of the lowest frequencies, depend on the mesh.", "Tunnelling between branches is in the conductivity, and is left out of the shares of the heat and of the medians.", "The grains' walls are taken to scatter every phonon.", "The heat capacity and the diffusivity too are the vibrations' alone.", "The supercells' electrons are smeared by 0.2 eV, which weakens any anomaly that comes from the Fermi surface.", "Wavevectors q are in the reciprocal axes of the conventional cell.", "The remaining notes are on the crystal's structure and ground state.", "r²SCAN binds monovalent Cu in oxides too weakly against divalent Cu and the metal, by about 0.1 eV for each Cu atom in our test against measurement. So it makes Cu₂O unstable against CuO and Cu, though the real one is stable.", "r²SCAN+U can choose the wrong magnetic order, or give one to a crystal that really has none."], "caution": "Some of these results are doubtful; see the notes after them.", "structure": {"cell": {"a": 7.2}, "sites": [["Ca", "2a", 0, 0, 0], ["Cu", "6b", 0, 0.5, 0.5], ["Mn", "8c", 0.25, 0.25, 0.25], ["O", "24g", 0, 0.1813, 0.302]], "relaxed_in": "r²SCAN+U (U = 1.7 eV on Mn)", "starting_structure": "a measured one from the Crystallography Open Database"}, "values": {"conductivity_W_per_m_K": 17, "isotopically_pure_conductivity_W_per_m_K": 17, "conductivity_in_100_nm_grains_W_per_m_K": 9.3, "frequency_below_which_heat_is_carried_in_100_nm_grains_cm-1": {"50%": 122, "90%": 301}, "percent_of_heat_by_the_lowest_three_branches_in_100_nm_grains": 67, "lattice_thermal_diffusivity_mm2_per_s": 5.1, "isochoric_heat_capacity_MJ_per_m3_K": 3.33, "heat_carriers": {"median_free_path_nm": 74, "median_speed_km_per_s": 4.3, "median_lifetime_ps": 16, "percent_of_heat_capacity_that_carries_half_the_heat": 0.69}, "frequency_below_which_heat_is_carried_cm-1": {"50%": 81, "90%": 239}, "percent_of_heat_by_frequency_cm-1": {"0 to 50": 18, "50 to 100": 38, "100 to 150": 25, "150 to 200": 6, "200 to 250": 3, "250 to 300": 3, "300 to 350": 3, "over 350": 3}, "percent_of_heat_by_branch": {"1": 30, "2": 26, "3": 25, "4": 1, "5": 1, "6": 2, "7 to 60": 15}, "modes_that_carry_the_most_heat": [{"branch": 3, "at": "q = (1/7, 1/7, 0)", "equivalent_wavevectors": 12, "frequency_cm-1": 75, "speed_km_per_s": 7.8, "lifetime_ps": 32, "percent_of_heat": 16.6}, {"branch": 1, "at": "q = (1/7, 1/7, 0)", "equivalent_wavevectors": 12, "frequency_cm-1": 42, "speed_km_per_s": 4.5, "lifetime_ps": 68, "percent_of_heat": 11.5}, {"branch": 2, "at": "q = (1/7, 1/7, 0)", "equivalent_wavevectors": 12, "frequency_cm-1": 47, "speed_km_per_s": 4.8, "lifetime_ps": 33, "percent_of_heat": 6.5}, {"branch": 3, "at": "q = (2/7, 1/7, 1/7)", "equivalent_wavevectors": 24, "frequency_cm-1": 126, "speed_km_per_s": 6.5, "lifetime_ps": 11, "percent_of_heat": 5.9}, {"branch": 1, "at": "q = (2/7, 1/7, 1/7)", "equivalent_wavevectors": 24, "frequency_cm-1": 74, "speed_km_per_s": 4.4, "lifetime_ps": 19, "percent_of_heat": 4.6}, {"branch": 2, "at": "q = (2/7, 1/7, 1/7)", "equivalent_wavevectors": 24, "frequency_cm-1": 76, "speed_km_per_s": 4.4, "lifetime_ps": 17, "percent_of_heat": 4.1}, {"branch": 1, "at": "q = (2/7, 2/7, 0)", "equivalent_wavevectors": 12, "frequency_cm-1": 83, "speed_km_per_s": 4.3, "lifetime_ps": 24, "percent_of_heat": 2.6}, {"branch": 1, "at": "q = (2/7, 0, 0)", "equivalent_wavevectors": 6, "frequency_cm-1": 58, "speed_km_per_s": 4.3, "lifetime_ps": 38, "percent_of_heat": 2.5}], "heat_capacity_weighted_anharmonic_linewidth_percent_of_frequency": 1.0, "cubic_forces_at_classical_thermal_displacements_percent_of_harmonic": 14, "four_phonon_percent_of_heat_carrying_phonons_scattering": 5, "tunnelling_percent_of_conductivity": 4}, "ground_state": {"method": "r²SCAN+U", "program": "dft", "energy_above_hull_meV_per_atom": 1, "magnetic_order": "ferrimagnetic"}, "notes_on_the_results": {"notes": ["The isotopes' scattering is by Tamura's formula, with each atom's density of modes from our own sum over 16,666 wavevectors, in place of phono3py's widths. The Boltzmann equation's time includes two further solutions that were made as checks.", "In r²SCAN+U the crystal has no gap, or one of under 0.1 eV. Heat that electrons carry, which is most of a good metal's, is left out, and so is their scattering of phonons. In our test, InAs, InSb and black phosphorus, whose calculated gaps are under 0.1 eV, came within 13% of their measured conductivities. Cu, TiC and θ-TaN came within 15% of the lattice's part in published calculations that have that scattering, but W was 4 times as high. Al was about 2 to 3.5 times as high as published even without it. TiN, HfN, TaC and NbC, which were checked for their high values, were 4 to 9 times as high as published lattice parts.", "The conductivity may not be converged, since the mesh of phonons has only 343 wavevectors.", "The conductivity would be 6% higher without four-phonon scattering, and unchanged in the relaxation-time approximation.", "Our own correction for the longest sound waves, which phono3py's mesh samples poorly, gives 17% of the conductivity.", "Tunnelling isn't calculated again for the mean values without four-phonon scattering, with one isotope of each element and in grains, but is held at 0.69 W/(m K).", "By the fitted force constants, the lowest optical mode at Γ is 147 cm⁻¹, with 86% of its kinetic energy on Cu; and the lowest mode of the waves that double the cell, at N, is 129 cm⁻¹, moving the atoms mostly across the wavevector, with 50% of its kinetic energy on Cu, 21% on Mn, 15% on O and 14% on Ca.", "A separate calculation of its harmonic spectrum, by frozen waves, found no imaginary mode at its own wavevectors.", "The remaining notes are on the crystal's structure and ground state.", "The crystal has moments on Cu, which has no U, and in our tests on such compounds so narrow a gap in r²SCAN+U was typically a seventh of HSE06's."]}, "run_times": {"this_property": ["Drawing of randomly displaced supercells: 2 s on 4 vCPUs (AMD EPYC).", "r²SCAN+U single point, 53 runs (spin-polarised): from 75 s (80 atoms, 16 k-points) to 11 min (100 atoms, 72 k-points) on 16 vCPUs, summing to 2.3 h.", "r²SCAN+U single point (100 atoms, 72 k-points, spin-polarised): 6.3 min on 32 vCPUs (AMD EPYC).", "phono3py and FourPhonon, phonon Boltzmann transport with three-phonon scattering and randomly sampled four-phonon processes, after a fit of force constants to given forces (20 atoms, 343 three-phonon q-points): 2.4 min on 16 vCPUs (AMD EPYC).", "Together these used 40 vCPU-hours."]}}